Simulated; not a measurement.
{"material": "Pd₅B₂ on 3C-SiC(110)", "family": "contacts to silicon carbide", "design": {"semiconductor": "3C-SiC", "face": "(110)", "contact": "Pd5B2"}, "name": "Pd₅B₂ on 3C-SiC(110)", "semiconductor": "3C-SiC", "semiconductor_face": "(110)", "contact": "Pd5B2", "contact_structure": "relaxed from COD 1525620", "contact_space_group": "C2/c", "spin": "none, so any magnetic order is left out", "terminating_element": null, "segregated_element": null, "method": "Periodic cells of alternating semiconductor and contact, each with two interfaces and its own orientation of the contact, which takes the strain. The learned potential PET-MAD chose each cell's endings and arrangement. Our DFT code then relaxed all but the semiconductor's middle in r²SCAN (PAW, 480 eV). A barrier joins r²SCAN's Fermi level to the bulk's HSE06 band edges through the electrostatic potential in that middle, with spin–orbit coupling in the valence edge. It and the interface energy are means of the cell's two interfaces. The interface energy is against the bulk semiconductor and the strained contact, whose strain energy is the learned potential's, at the chemical potentials given, which are in the middle of any range that is left free, and against the pure element for any added atoms. That with no reservoir has each cell at the potentials that favour it least, of those that the two crystals allow. A relaxation has settled once its forces are under 0.12 eV/Å and the next step promises under 0.03 eV, or once they are under 0.35 eV/Å and two steps have gained under 0.03 eV.", "check_against_measurements": {"summary": "This method failed its comparison with measurements on such contacts. Against 8 published barriers of cleanly laid or reacted contacts on bare 6H-SiC, it was 0.39 eV off (root mean square), and 0.18 eV too high on average. Seven more, on oxygen-covered 3C-SiC, were 0.71 eV too low. Over all 15, the difference between two contacts was 0.51 eV off, which is worse than the 0.41 eV of predicting none, and had the right sign in only 12 of 23 pairs that differ by 0.2 eV or more. Most compounds, and interface energies, are unchecked. The calculated gaps are 0.11 to 0.14 eV under the measured ones in Hara's thesis (Kyoto University). So these values are this method's, and aren't known to be a real contact's.", "properties": {}}, "notes": ["with one cell, the barrier is that of the arrangement found, and another search could give a different one", "every interface is clean and at 0 K; the search lets the outer 3 to 4 Å of each crystal mix, which for a reactive metal can take up most or all of the contact, as that may be only 11 Å thick", "the search is short and can miss the lowest arrangement, and the barriers have no image lowering or band bending", "the k-mesh is shifted to leave out the zone's centre, so states at a band's very edge aren't sampled; a negative barrier means that the Fermi level lies in the band, and its size is rough", "VASP supplied the band edges' small steps from the k-mesh to the true extrema, and the spin–orbit shift"], "electron_barrier_eV": 0.51, "hole_barrier_eV": 1.71, "hse06_band_gap_eV": 2.22, "interface_energy_J_per_m2": 1.66, "interface_energy_with_no_reservoir_J_per_m2": 1.96, "values_are": "means over the cells", "cells_without_a_result": 0, "barrier_standard_error_eV": 0.27, "barrier_standard_error_is": "from the 0.27 eV by which such a contact's cells usually scatter", "chemical_potentials_against_the_elements_eV": {"Si": -0.36, "C": -0.36, "Pd": -0.19, "B": -0.47}, "cells": [{"contact_face": "(310)", "contact_strains_percent": [5.8, -5.8], "area_angstrom2": 53.6, "formula": "C57B14Pd38Si61", "electron_barrier_eV": 0.51, "hole_barrier_eV": 1.71, "interface_energy_J_per_m2": 1.66, "rough_electron_barriers_at_the_semiconductors_upper_and_lower_faces_from_the_field_in_its_middle_eV": [0.4, 0.63], "k_mesh": [6, 4, 1], "largest_force_eV_per_angstrom": 0.09, "relaxation_settled": true, "thickest_mixed_layer_angstrom": 0.5, "contact_atoms": 52, "contact_atoms_over_3.6_angstrom_from_the_semiconductors": 32, "structure_from_the_learned_potential": {"lattice_angstrom": [[3.079, 4.354, 0.0], [-9.236, 4.354, 0.0], [-3.568, 1.129, 35.963]], "species": ["Pd", "Pd", "B", "Pd", "B", "Pd", "Pd", "B", "Pd", "Pd", "Pd", "Pd", "Pd", "Pd", "B", "Si", "Pd", "Si", "Si", "C", "C", "Si", "Si", "C", "Si", "C", "C", "Si", "C", "Si", "Si", "C", "C", "Si", "Si", "C", "Si", "C", "Si", "C", "C", "Si", "C", "C", "Si", "C", "Si", "Si", "Si", "C", "Si", "C", "Si", "C", "Si", "C", "Si", "C", "Si", "C", "Si", "C", "Si", "C", "Si", "C", "Si", "C", "Si", "C", "Si", "C", "Si", "C", "Si", "C", "Si", "C", "Si", "C", "Si", "C", "Si", "C", "Si", "C", "Si", "C", "Si", "C", "Si", "C", "Si", "C", "Si", "C", "Si", "C", "Si", "C", "Si", "C", "Si", "C", "Si", "C", "Si", "C", "Si", "C", "Si", "C", "Si", "Si", "C", "C", "Si", "C", "Si", "C", "C", "C", "Si", "Si", "C", "C", "Si", "Si", "Si", "C", "C", "Si", "Si", "Si", "Pd", "Pd", "B", "Pd", "Pd", "Pd", "Pd", "Pd", "B", "Pd", "B", "Pd", "Pd", "B", "Pd", "Pd", "B", "Pd", "Pd", "Pd", "Pd", "B", "Pd", "Pd", "Pd", "B", "B", "Pd", "Pd", "Pd", "B", "Pd", "Pd", "Pd", "Pd", "B"], "cartesian_positions_angstrom": [[-1.254, 2.404, -16.489], [2.668, 4.115, -16.331], [0.655, 3.428, -16.468], [-7.516, 5.865, -16.302], [-2.677, 5.849, -15.616], [-6.674, 3.369, -15.394], [-4.19, 2.443, -14.395], [0.414, 0.955, -14.744], [-2.017, 4.171, -14.43], [0.567, 3.153, -14.458], [-1.581, 1.412, -13.857], [-4.382, 5.396, -13.766], [-5.927, 7.936, -13.613], [-7.106, 5.524, -13.524], [-3.347, 3.868, -12.854], [-0.331, 4.672, -12.828], [-6.078, 3.378, -12.351], [-4.733, 6.411, -11.627], [-1.544, 2.191, -11.578], [-0.02, 3.29, -11.525], [-3.054, 3.294, -11.467], [-1.365, 6.371, -11.529], [1.541, 2.243, -11.541], [-6.152, 7.588, -11.51], [-6.166, 4.344, -10.095], [-4.612, 5.425, -10.025], [-1.539, 1.086, -10.031], [0.005, 0.008, -10.052], [-7.708, 5.446, -10.037], [-3.074, 4.369, -9.966], [0.006, 4.345, -9.963], [-1.533, 5.424, -9.928], [-6.163, 3.268, -8.515], [-4.63, 6.537, -8.495], [-1.537, 2.172, -8.47], [-6.161, 7.626, -8.49], [1.547, 2.169, -8.476], [-3.074, 3.266, -8.446], [-4.617, 2.191, -8.443], [0.007, 3.251, -8.446], [-4.618, 5.447, -6.946], [-6.158, 4.356, -6.952], [-1.54, 1.084, -6.931], [-7.695, 5.438, -6.937], [-0.0, -0.003, -6.938], [-1.539, 5.446, -6.913], [-3.076, 4.359, -6.916], [0.0, 4.351, -6.917], [-4.618, 6.531, -5.395], [-6.157, 3.269, -5.401], [-1.539, 6.534, -5.38], [-3.078, 3.266, -5.383], [-7.695, 6.528, -5.391], [-6.157, 7.619, -5.394], [-1.539, 2.175, -5.388], [0.0, 3.262, -5.384], [-6.157, 4.354, -3.848], [-4.618, 5.442, -3.848], [-3.079, 4.354, -3.848], [-1.539, 5.442, -3.848], [-9.236, 4.354, -3.848], [-7.696, 5.442, -3.848], [0.0, 4.354, -3.848], [-1.539, 1.088, -3.848], [-4.618, 6.531, -2.309], [-6.157, 3.265, -2.309], [-4.618, 2.177, -2.309], [-3.079, 3.265, -2.309], [-7.696, 6.531, -2.309], [-6.157, 7.619, -2.309], [-1.539, 2.177, -2.309], [0.0, 3.265, -2.309], [-6.157, 4.354, -0.77], [-4.618, 5.442, -0.77], [-3.079, 4.354, -0.77], [-1.539, 5.442, -0.77], [-6.157, 8.708, -0.77], [-7.696, 5.442, -0.77], [0.0, 4.354, -0.77], [-1.539, 1.088, -0.77], [-4.618, 6.531, 0.77], [-6.157, 3.265, 0.77], [-4.618, 2.177, 0.77], [-3.079, 3.265, 0.77], [-7.696, 6.531, 0.77], [-6.157, 7.619, 0.77], [-1.539, 2.177, 0.77], [0.0, 3.265, 0.77], [-6.157, 4.354, 2.309], [-4.618, 5.442, 2.309], [-3.079, 4.354, 2.309], [-1.539, 5.442, 2.309], [-9.236, 4.354, 2.309], [-7.696, 5.442, 2.309], [0.0, 4.354, 2.309], [-1.539, 1.088, 2.309], [-4.618, 6.531, 3.848], [-6.157, 3.265, 3.848], [-4.618, 2.177, 3.848], [-3.079, 3.265, 3.848], [-7.696, 6.531, 3.848], [-6.157, 7.619, 3.848], [-1.539, 2.177, 3.848], [0.0, 3.265, 3.848], [-6.158, 4.345, 5.398], [-4.622, 5.44, 5.405], [-3.085, 4.352, 5.383], [-1.543, 5.437, 5.388], [-9.231, 4.356, 5.378], [-7.694, 5.438, 5.384], [0.003, 4.359, 5.391], [-1.536, 1.092, 5.39], [1.541, 2.172, 6.917], [-4.625, 2.165, 6.927], [-3.09, 3.259, 6.915], [-6.147, 7.618, 6.911], [-1.538, 2.196, 6.922], [-6.165, 3.257, 6.949], [-4.619, 6.522, 6.959], [0.011, 3.268, 6.942], [-1.547, 5.395, 8.467], [-1.536, 1.122, 8.444], [-3.082, 4.324, 8.457], [3.027, 4.348, 8.457], [-7.688, 5.452, 8.498], [-4.641, 5.408, 8.519], [0.024, 4.353, 8.496], [-6.177, 4.329, 8.52], [1.851, 2.58, 9.741], [-6.174, 3.182, 9.961], [-3.078, 3.182, 9.934], [-1.569, 6.51, 9.972], [-4.466, 6.34, 10.16], [-1.597, 2.015, 10.097], [-0.007, 3.58, 10.794], [-8.225, 5.282, 11.219], [-3.239, 3.709, 11.353], [-6.125, 7.133, 11.717], [-6.311, 3.562, 12.1], [-4.138, 5.267, 12.258], [-1.229, 6.069, 12.271], [-1.492, 0.916, 12.222], [-6.875, 5.498, 12.787], [-2.047, 3.461, 12.988], [-0.168, 4.416, 13.038], [0.675, 2.56, 13.478], [-8.0, 4.322, 14.082], [-3.741, 6.87, 13.986], [-4.866, 3.484, 14.484], [-5.701, 6.053, 14.464], [-0.358, 1.349, 15.014], [-2.719, 5.301, 14.874], [-2.717, 1.384, 14.724], [-0.829, 3.364, 15.635], [2.022, 3.771, 15.547], [-3.058, 3.322, 15.576], [-4.024, 7.212, 16.398], [-8.063, 5.613, 16.544], [-5.35, 4.89, 17.098], [-6.15, 6.687, 16.514], [-0.429, 4.722, 17.375], [-4.245, 2.28, 16.98], [-1.602, 1.332, 17.35], [-2.544, 4.367, 17.49], [-6.571, 3.66, 18.262], [0.555, 3.224, 18.394], [-5.928, 7.848, 18.319], [-7.301, 5.401, 19.362], [-3.999, 6.285, 19.384], [-0.195, 1.278, 18.927]]}, "structure_relaxed_in_r2scan": {"lattice_angstrom": [[3.079, 4.354, 0.0], [-9.236, 4.354, 0.0], [-3.546, 1.12, 35.949]], "species": ["Pd", "Pd", "B", "Pd", "B", "Pd", "Pd", "B", "Pd", "Pd", "Pd", "Pd", "Pd", "Pd", "B", "Si", "Pd", "Si", "Si", "C", "C", "Si", "Si", "C", "Si", "C", "C", "Si", "C", "Si", "Si", "C", "C", "Si", "Si", "C", "Si", "C", "Si", "C", "C", "Si", "C", "C", "Si", "C", "Si", "Si", "Si", "C", "Si", "C", "Si", "C", "Si", "C", "Si", "C", "Si", "C", "Si", "C", "Si", "C", "Si", "C", "Si", "C", "Si", "C", "Si", "C", "Si", "C", "Si", "C", "Si", "C", "Si", "C", "Si", "C", "Si", "C", "Si", "C", "Si", "C", "Si", "C", "Si", "C", "Si", "C", "Si", "C", "Si", "C", "Si", "C", "Si", "C", "Si", "C", "Si", "C", "Si", "C", "Si", "C", "Si", "C", "Si", "Si", "C", "C", "Si", "C", "Si", "C", "C", "C", "Si", "Si", "C", "C", "Si", "Si", "Si", "C", "C", "Si", "Si", "Si", "Pd", "Pd", "B", "Pd", "Pd", "Pd", "Pd", "Pd", "B", "Pd", "B", "Pd", "Pd", "B", "Pd", "Pd", "B", "Pd", "Pd", "Pd", "Pd", "B", "Pd", "Pd", "Pd", "B", "B", "Pd", "Pd", "Pd", "B", "Pd", "Pd", "Pd", "Pd", "B"], "cartesian_positions_angstrom": [[-1.204, 2.386, -16.475], [2.716, 4.105, -16.32], [0.692, 3.461, -16.437], [-7.481, 5.87, -16.276], [-2.663, 5.866, -15.613], [-6.724, 3.361, -15.393], [-4.194, 2.495, -14.435], [0.405, 0.972, -14.73], [-1.998, 4.184, -14.442], [0.591, 3.154, -14.449], [-1.571, 1.423, -13.874], [-4.363, 5.407, -13.771], [-5.888, 7.962, -13.557], [-7.068, 5.537, -13.536], [-3.347, 3.859, -12.87], [-0.309, 4.684, -12.832], [-6.099, 3.392, -12.324], [-4.746, 6.389, -11.628], [-1.56, 2.174, -11.593], [-0.039, 3.283, -11.523], [-3.066, 3.3, -11.473], [-1.377, 6.374, -11.523], [1.533, 2.244, -11.56], [-6.152, 7.575, -11.469], [-6.166, 4.335, -10.084], [-4.619, 5.421, -10.013], [-1.55, 1.086, -10.028], [-0.002, 0.017, -10.04], [-7.708, 5.444, -10.042], [-3.085, 4.363, -9.965], [0.001, 4.336, -9.962], [-1.538, 5.418, -9.93], [-6.166, 3.264, -8.506], [-4.631, 6.534, -8.491], [-1.542, 2.174, -8.474], [-6.162, 7.626, -8.48], [1.547, 2.173, -8.48], [-3.079, 3.261, -8.446], [-4.623, 2.185, -8.444], [0.004, 3.249, -8.444], [-4.621, 5.444, -6.94], [-6.16, 4.354, -6.952], [-1.541, 1.085, -6.931], [-7.695, 5.439, -6.937], [-0.001, -0.002, -6.938], [-1.542, 5.443, -6.911], [-3.08, 4.356, -6.92], [-0.001, 4.352, -6.918], [-4.62, 6.531, -5.396], [-6.158, 3.267, -5.398], [-1.54, 6.533, -5.383], [-3.08, 3.266, -5.382], [-7.695, 6.528, -5.393], [-6.158, 7.62, -5.391], [-1.54, 2.176, -5.39], [0.0, 3.263, -5.383], [-6.157, 4.354, -3.848], [-4.618, 5.442, -3.848], [-3.079, 4.354, -3.848], [-1.539, 5.442, -3.848], [-9.236, 4.354, -3.848], [-7.696, 5.442, -3.848], [0.0, 4.354, -3.848], [-1.539, 1.088, -3.848], [-4.618, 6.531, -2.309], [-6.157, 3.265, -2.309], [-4.618, 2.177, -2.309], [-3.079, 3.265, -2.309], [-7.696, 6.531, -2.309], [-6.157, 7.619, -2.309], [-1.539, 2.177, -2.309], [0.0, 3.265, -2.309], [-6.157, 4.354, -0.77], [-4.618, 5.442, -0.77], [-3.079, 4.354, -0.77], [-1.539, 5.442, -0.77], [-6.157, 8.708, -0.77], [-7.696, 5.442, -0.77], [0.0, 4.354, -0.77], [-1.539, 1.088, -0.77], [-4.618, 6.531, 0.77], [-6.157, 3.265, 0.77], [-4.618, 2.177, 0.77], [-3.079, 3.265, 0.77], [-7.696, 6.531, 0.77], [-6.157, 7.619, 0.77], [-1.539, 2.177, 0.77], [0.0, 3.265, 0.77], [-6.157, 4.354, 2.309], [-4.618, 5.442, 2.309], [-3.079, 4.354, 2.309], [-1.539, 5.442, 2.309], [-9.236, 4.354, 2.309], [-7.696, 5.442, 2.309], [0.0, 4.354, 2.309], [-1.539, 1.088, 2.309], [-4.618, 6.531, 3.848], [-6.157, 3.265, 3.848], [-4.618, 2.177, 3.848], [-3.079, 3.265, 3.848], [-7.696, 6.531, 3.848], [-6.157, 7.619, 3.848], [-1.539, 2.177, 3.848], [0.0, 3.265, 3.848], [-6.16, 4.347, 5.397], [-4.624, 5.441, 5.402], [-3.089, 4.351, 5.384], [-1.547, 5.437, 5.391], [-9.236, 4.355, 5.378], [-7.698, 5.438, 5.383], [0.001, 4.359, 5.395], [-1.538, 1.095, 5.394], [1.529, 2.168, 6.913], [-4.634, 2.165, 6.934], [-3.1, 3.257, 6.912], [-6.154, 7.614, 6.906], [-1.541, 2.203, 6.928], [-6.17, 3.26, 6.943], [-4.623, 6.524, 6.957], [0.007, 3.272, 6.939], [-1.561, 5.39, 8.467], [-1.545, 1.133, 8.452], [-3.091, 4.319, 8.453], [3.009, 4.356, 8.441], [-7.696, 5.454, 8.497], [-4.646, 5.413, 8.512], [0.016, 4.349, 8.512], [-6.179, 4.337, 8.508], [1.813, 2.577, 9.752], [-6.182, 3.179, 9.936], [-3.093, 3.181, 9.924], [-1.574, 6.503, 9.982], [-4.455, 6.331, 10.158], [-1.612, 2.014, 10.118], [-0.022, 3.591, 10.81], [-8.222, 5.291, 11.239], [-3.266, 3.69, 11.35], [-6.11, 7.126, 11.7], [-6.26, 3.623, 12.061], [-4.076, 5.316, 12.27], [-1.22, 6.113, 12.293], [-1.478, 0.917, 12.247], [-6.905, 5.54, 12.816], [-2.034, 3.506, 12.973], [-0.145, 4.441, 13.041], [0.656, 2.549, 13.465], [-7.987, 4.312, 14.081], [-3.714, 6.889, 14.035], [-4.876, 3.513, 14.473], [-5.698, 6.075, 14.464], [-0.376, 1.342, 15.009], [-2.704, 5.301, 14.9], [-2.718, 1.397, 14.741], [-0.829, 3.361, 15.616], [2.022, 3.778, 15.55], [-3.096, 3.332, 15.585], [-4.008, 7.246, 16.376], [-8.055, 5.606, 16.516], [-5.307, 4.906, 17.082], [-6.131, 6.702, 16.522], [-0.417, 4.701, 17.315], [-4.261, 2.266, 16.978], [-1.596, 1.335, 17.377], [-2.519, 4.323, 17.502], [-6.459, 3.634, 18.251], [0.565, 3.204, 18.359], [-5.921, 7.851, 18.326], [-7.224, 5.396, 19.302], [-3.972, 6.285, 19.338], [-0.138, 1.261, 18.921]]}}], "notes_on_the_results": {"notes": ["the search could add or remove atoms at the chemical potentials given, as if from a reservoir, and the interface energy includes what that gained; had the two crystals been their only source, with pure elements left over, the same cells would give 1.96 J/m², or less if those elements reacted in turn"]}, "run_times": ["structure search with the learned potential PET-MAD (170 atoms): 1,064 s on 16 vCPUs (AMD EPYC).", "r²SCAN relaxation in our DFT code (170 atoms): 170 s on 16 vCPUs (Intel Xeon).", "r²SCAN single point in our DFT code (170 atoms): 797 s on 16 vCPUs (AMD EPYC)."]}